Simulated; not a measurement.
{"formula": "MnPd8Au2", "space_group": "C2/m", "property": "electric field gradients and quadrupole couplings", "method": {"name": "r²SCAN", "program": "our DFT code", "known_error": "These runs use our DFT code's usual PAW data, as the ground state did."}, "notes": ["The gradients are for atoms at rest. Vzz is the tensor's principal value of largest size. A coupling is the size of eQVzz/h, for the isotope's tabulated quadrupole moment Q (Stone, IAEA, INDC(NDS)-0833, 2021). A site's number counts its element's sites in the structure's order.", "Spin–orbit coupling is left out, which can move the gradients at and beside Au. In our tests it moved some heavy elements' by next to nothing, and Bi's in Bi₂Se₃ by over half.", "The gradients are those of the magnetic state, whose order, uneven filling of the orbitals or slight distortion can give a site a gradient or an asymmetry that the structure's symmetry forbids. Where it makes a site's atoms differ, the largest is given. An NQR line leaves out the hyperfine field of that order, which would split it.", "The remaining notes are on the crystal's structure and ground state.", "r²SCAN can give a metal moments that are too large, or that the real one lacks, and can choose the wrong order."], "caution": "Some of these results are doubtful; see the notes after them.", "structure": {"cell": {"a": 14.225, "b": 3.946, "c": 6.256, "beta": 105.55}, "sites": [["Mn", "2a", 0, 0, 0], ["Pd", "4i", 0.0882, 0, 0.4464], ["Pd", "4i", 0.1787, 0, 0.9097], ["Pd", "4i", 0.3675, 0, 0.8262], ["Pd", "4i", 0.4563, 0, 0.2714], ["Au", "4i", 0.2745, 0, 0.3612]], "relaxed_in": "r²SCAN", "starting_structure": "a guess, made by putting other elements into another crystal's structure, and relaxing or resizing it with learned potentials"}, "values": {"sites": {"Mn": {"Vzz_1e21_V_per_m2": -0.24, "asymmetry": 0.98, "isotope": "55Mn", "quadrupole_coupling_size_MHz": 1.94, "highest_NQR_line_MHz": 0.514}, "Pd1": {"Vzz_1e21_V_per_m2": -0.64, "asymmetry": 0.32, "isotope": "105Pd", "quadrupole_coupling_size_MHz": 10.2, "highest_NQR_line_MHz": 3.01}, "Pd2": {"Vzz_1e21_V_per_m2": -1.28, "asymmetry": 0.45, "isotope": "105Pd", "quadrupole_coupling_size_MHz": 20.4, "highest_NQR_line_MHz": 5.91}, "Pd3": {"Vzz_1e21_V_per_m2": -0.49, "asymmetry": 0.13, "isotope": "105Pd", "quadrupole_coupling_size_MHz": 7.87, "highest_NQR_line_MHz": 2.35}, "Pd4": {"Vzz_1e21_V_per_m2": -1.16, "asymmetry": 0.7, "isotope": "105Pd", "quadrupole_coupling_size_MHz": 18.5, "highest_NQR_line_MHz": 5.13}, "Au": {"Vzz_1e21_V_per_m2": 0.75, "asymmetry": 0.7, "Vzz_axis": "along b", "isotope": "197Au", "quadrupole_coupling_size_MHz": 9.92, "highest_NQR_line_MHz": 5.35}}}, "ground_state": {"method": "r²SCAN", "program": "our DFT code", "energy_above_hull_meV_per_atom": 2, "magnetic_order": "ferromagnetic"}, "notes_on_the_results": {"notes": ["At Au, a coarser mesh of k-points changes the gradient by 8%.", "By Löwdin's projections in our DFT code, Au's d orbitals hold 9.72 electrons, and dxy + dx²−y² − (dxz + dyz)/2 − dz² is −0.01, with z along the axis of Vzz. These counts move charge from anions to cations, so they compare only between sites with like neighbours, and to about 0.03 electron. A positive imbalance makes Vzz more positive, but uneven p orbitals, which aren't counted, often outweigh it.", "The gradient at Pd1, Pd2, Pd3 and Pd4 is what is left of large parts that cancel. In our repeats of gradients over 0.3 × 10²¹ V/m² that passed our other checks, our DFT code's and VASP's sizes differed by over a quarter at 3 of 36 sites of Pd.", "The gradient at Au is less sure than the known error says. Those of linear gold(I) were 11 to 38% too small, and those of square-planar gold(III) up to 1.9 mm/s off, most of all where the measured one is near zero.", "At Mn, Pd1, Pd2, Pd3 and Pd4, a coarser mesh of k-points may change the gradient by up to a quarter, or by 0.04 × 10²¹ V/m² where it is small.", "Where the asymmetry is near 1, Vzz's sign and axis say little."]}, "run_times": {"this_property": ["Our DFT code, r²SCAN single point with electric field gradients (11 atoms, 1,250 k-points, spin-polarised): 3.4 min on 16 vCPUs (Intel Xeon).", "Our DFT code, r²SCAN single point with electric field gradients on a coarser k-mesh as a check (11 atoms, 600 k-points, spin-polarised): 72 s on 16 vCPUs (Intel Xeon).", "Our DFT code, r²SCAN single point (11 atoms, 588 k-points, spin-polarised): 79 s on 16 vCPUs (AMD EPYC).", "Together these used 95 vCPU-minutes."]}}